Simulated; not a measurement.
{"material": "amorphous In₀.₈Hf₀.₂O₁.₆ on 4H-SiC", "family": "amorphous insulators on GaN and silicon carbide", "design": {"channel": "4H-SiC", "host": "In", "guest": "Hf", "share": 0.2, "nitrogen": 0}, "what": "one cell of amorphous In₀.₈Hf₀.₂O₁.₆", "formula": "Hf9In36O72", "method": "Quenched from the melt with the learned potential PET-MAD, which also gave the vibrations, and relaxed with its cell in r²SCAN (our DFT code). The gap with vibrations is from one snapshot, so its difference from the gap at rest is noisy. A gap is at Γ. It passes over one filled level for every 20 anions, and up to as many empty ones that are spread over fewer than ten atoms. The optical permittivity is from r²SCAN in VASP.", "check_against_measurements": {"summary": "Barriers for holes were compared with 18 photoemission values from three groups, mostly of simple oxides on GaN. A change of insulator within one group's values was 0.63 eV off, against 1.03 eV for predicting no change, but among the metal oxides alone it was hardly better than predicting no change. Barriers for electrons failed the same check (1.6 eV off, no better than no change), and oxynitrides, the interface's own dipole and the other properties are unchecked.", "properties": {"barrier for holes": {"bar": "missed, with an error in a change of 0.63 eV, where 0.5 was allowed and predicting no change gives 1.03", "least_change_taken_as_resolved": "0.65 eV"}}, "failed": {"barrier for electrons": "an error in a change of 1.63 eV, against a bar of 0.50 and 1.60 for predicting no change"}}, "known_limit": "Against 12 measured cases on GaN and SiC, ten of this method's conduction edges were within about 0.8 eV, as often high as low. MgO's was about 3 eV too low, and that of an oxide of Al and Ti 1.5 eV too high. So a change in the barrier for electrons between insulators was no better than predicting none.", "caveats": ["By our own rule, a cell is partly crystallised if its cations' strongest Bragg peak is over half a perfect crystal's. Glassy ones have 0.15 to 0.4 of it, and some lie between.", "The hybrid's gaps of these glasses can miss those of real films by about 2 eV either way. Silica's is 9.9 eV against a measured 8.9 (Afanas'ev and Stesmans, 2000), and MgO's barriers on GaN are 2.3 eV for holes and 0.1 for electrons, against a measured 1.2 and 2.8 (Supardan and colleagues, 2019)."], "quench_ps": 13.8, "partly_crystallised": false, "density_g_cm3": 7.088, "optical_permittivity_zz": 4.293, "gap_ev": {"r2scan": 1.616, "hse06": 2.586, "dielectric_dependent_pbe0": 3.158, "dielectric_dependent_pbe0_with_vibrations": 3.051}, "cations": {"Hf": {"anions_around": 6.111, "median_bond_angstrom": 2.117}, "In": {"anions_around": 5.278, "median_bond_angstrom": 2.149}}, "largest_force_left_ev_angstrom": 0.044, "structure_from_learned_potential": {"lattice_angstrom": [[11.74, 0.0, 0.0], [0.0, 11.74, 0.0], [0.0, 0.0, 11.74]], "sites_fractional": [["O", 0.2532, 0.5709, 0.3094], ["Hf", 0.4365, 0.8607, 0.2905], ["O", 0.3193, 0.7301, 0.0038], ["O", 0.9628, 0.2532, 0.8931], ["In", 0.6774, 0.3659, 0.7651], ["O", 0.2912, 0.3062, 0.9994], ["In", 0.0241, 0.6904, 0.5203], ["In", 0.2825, 0.0534, 0.0927], ["In", 0.2424, 0.2684, 0.5107], ["O", 0.2114, 0.3574, 0.7909], ["O", 0.7925, 0.8793, 0.2765], ["In", 0.5263, 0.0124, 0.0153], ["O", 0.5895, 0.8201, 0.3607], ["In", 0.6781, 0.4857, 0.0298], ["O", 0.0099, 0.8551, 0.5997], ["O", 0.4467, 0.1484, 0.1064], ["In", 0.552, 0.3803, 0.4742], ["In", 0.854, 0.5413, 0.2823], ["O", 0.4193, 0.6938, 0.2323], ["In", 0.9845, 0.2763, 0.4503], ["O", 0.5766, 0.8807, 0.8933], ["O", 0.8594, 0.183, 0.1202], ["O", 0.825, 0.7712, 0.8243], ["O", 0.3604, 0.986, 0.9467], ["O", 0.654, 0.7605, 0.6034], ["In", 0.9471, 0.2601, 0.7203], ["O", 0.4236, 0.4533, 0.8533], ["O", 0.3477, 0.3553, 0.2471], ["In", 0.4961, 0.7493, 0.9872], ["O", 0.9705, 0.9555, 0.1436], ["O", 0.8391, 0.5115, 0.955], ["In", 0.7947, 0.011, 0.1444], ["O", 0.7633, 0.2071, 0.7606], ["O", 0.6568, 0.3202, 0.9419], ["O", 0.0495, 0.8821, 0.3654], ["O", 0.689, 0.0642, 0.9911], ["O", 0.2935, 0.4346, 0.5784], ["In", 0.8214, 0.8206, 0.6423], ["In", 0.318, 0.5881, 0.4771], ["O", 0.0813, 0.2995, 0.1151], ["O", 0.32, 0.8516, 0.4238], ["In", 0.0342, 0.1429, 0.1881], ["In", 0.9613, 0.4374, 0.0607], ["In", 0.2602, 0.4846, 0.9313], ["O", 0.6162, 0.6522, 0.0663], ["Hf", 0.2478, 0.7588, 0.8478], ["Hf", 0.756, 0.9066, 0.8981], ["In", 0.2083, 0.8704, 0.5759], ["O", 0.4489, 0.0335, 0.3455], ["O", 0.8873, 0.0165, 0.9025], ["O", 0.4723, 0.5198, 0.3906], ["O", 0.2812, 0.534, 0.1042], ["Hf", 0.6892, 0.7518, 0.1952], ["O", 0.5975, 0.3139, 0.3151], ["O", 0.0943, 0.7393, 0.17], ["In", 0.1434, 0.4742, 0.6738], ["Hf", 0.956, 0.797, 0.2442], ["O", 0.4421, 0.187, 0.8428], ["O", 0.9516, 0.1319, 0.3479], ["O", 0.8745, 0.649, 0.6357], ["O", 0.6535, 0.5406, 0.8111], ["Hf", 0.4226, 0.5036, 0.2236], ["Hf", 0.3283, 0.0596, 0.7869], ["O", 0.1861, 0.1319, 0.8246], ["In", 0.7598, 0.2667, 0.2588], ["In", 0.4511, 0.0871, 0.5231], ["O", 0.289, 0.8874, 0.1892], ["O", 0.0161, 0.4984, 0.2164], ["O", 0.6737, 0.5014, 0.5317], ["O", 0.8449, 0.6848, 0.167], ["In", 0.3765, 0.3197, 0.7326], ["O", 0.6873, 0.619, 0.3102], ["In", 0.9821, 0.003, 0.4847], ["O", 0.1211, 0.0962, 0.0282], ["In", 0.2037, 0.9654, 0.3384], ["In", 0.5447, 0.8455, 0.7119], ["O", 0.5332, 0.3698, 0.6571], ["O", 0.0791, 0.3006, 0.6066], ["O", 0.4413, 0.723, 0.8099], ["O", 0.91, 0.1525, 0.5809], ["O", 0.2591, 0.8944, 0.7421], ["In", 0.6845, 0.9759, 0.3896], ["O", 0.5297, 0.8748, 0.1352], ["In", 0.0334, 0.9529, 0.972], ["Hf", 0.1387, 0.2608, 0.9361], ["O", 0.1668, 0.0329, 0.5044], ["In", 0.1717, 0.4116, 0.2344], ["O", 0.9255, 0.6808, 0.3787], ["In", 0.8018, 0.1927, 0.9436], ["O", 0.5181, 0.4336, 0.0985], ["O", 0.7111, 0.9487, 0.7294], ["O", 0.7506, 0.8557, 0.0582], ["O", 0.1962, 0.692, 0.5617], ["In", 0.8282, 0.5956, 0.8043], ["O", 0.4166, 0.2501, 0.4496], ["O", 0.4475, 0.9816, 0.6636], ["In", 0.7481, 0.0881, 0.6299], ["O", 0.7921, 0.4165, 0.159], ["O", 0.6262, 0.1039, 0.5071], ["O", 0.0883, 0.4397, 0.9407], ["O", 0.6895, 0.0975, 0.2598], ["In", 0.8472, 0.4919, 0.5482], ["O", 0.2095, 0.1105, 0.2433], ["O", 0.2098, 0.6026, 0.7951], ["Hf", 0.2524, 0.6975, 0.1654], ["O", 0.1401, 0.3067, 0.3758], ["O", 0.4545, 0.6468, 0.5788], ["In", 0.4564, 0.208, 0.2767], ["O", 0.0287, 0.5116, 0.5439], ["O", 0.1091, 0.8142, 0.9142], ["O", 0.3286, 0.1711, 0.637], ["In", 0.4693, 0.2981, 0.9869], ["O", 0.8111, 0.951, 0.5147], ["In", 0.4958, 0.5673, 0.7309], ["In", 0.6014, 0.6552, 0.4651], ["O", 0.8495, 0.3793, 0.3967], ["O", 0.848, 0.4173, 0.711]]}, "structure_after_r2scan": {"lattice_angstrom": [[11.814, 0.082, -0.035], [0.082, 11.581, -0.058], [-0.035, -0.058, 11.802]], "sites_fractional": [["O", 0.2528, 0.5743, 0.3078], ["Hf", 0.4369, 0.8613, 0.2895], ["O", 0.3191, 0.7283, 0.0025], ["O", 0.9639, 0.2534, 0.8924], ["In", 0.6762, 0.365, 0.7657], ["O", 0.2907, 0.3042, 0.9989], ["In", 0.0229, 0.6903, 0.5204], ["In", 0.2836, 0.0558, 0.0913], ["In", 0.2413, 0.2646, 0.5108], ["O", 0.2105, 0.3586, 0.792], ["O", 0.7927, 0.8799, 0.2755], ["In", 0.5281, 0.0129, 0.0143], ["O", 0.5891, 0.821, 0.3599], ["In", 0.6788, 0.4835, 0.0309], ["O", 0.0093, 0.8569, 0.601], ["O", 0.4471, 0.1484, 0.1068], ["In", 0.549, 0.3781, 0.4761], ["In", 0.8539, 0.5396, 0.2855], ["O", 0.4195, 0.6925, 0.2304], ["In", 0.9866, 0.277, 0.4515], ["O", 0.5797, 0.878, 0.8942], ["O", 0.8598, 0.1846, 0.1211], ["O", 0.8276, 0.7693, 0.825], ["O", 0.3619, 0.9838, 0.9461], ["O", 0.655, 0.7607, 0.6027], ["In", 0.9478, 0.2583, 0.7204], ["O", 0.423, 0.4536, 0.8549], ["O", 0.3471, 0.3553, 0.247], ["In", 0.4946, 0.7487, 0.9874], ["O", 0.9712, 0.9561, 0.1455], ["O", 0.8373, 0.5083, 0.954], ["In", 0.795, 0.013, 0.1447], ["O", 0.7655, 0.206, 0.7623], ["O", 0.6564, 0.3201, 0.9409], ["O", 0.0506, 0.8781, 0.3662], ["O", 0.6893, 0.0663, 0.9926], ["O", 0.2926, 0.4339, 0.5789], ["In", 0.8212, 0.8209, 0.6432], ["In", 0.3186, 0.5875, 0.4763], ["O", 0.0811, 0.3015, 0.1143], ["O", 0.3212, 0.8534, 0.4222], ["In", 0.034, 0.145, 0.1877], ["In", 0.962, 0.4438, 0.0619], ["In", 0.2593, 0.4869, 0.9315], ["O", 0.616, 0.6514, 0.0672], ["Hf", 0.2507, 0.7598, 0.8453], ["Hf", 0.7571, 0.9055, 0.8995], ["In", 0.2095, 0.8717, 0.5727], ["O", 0.4501, 0.0343, 0.3443], ["O", 0.8868, 0.0164, 0.9052], ["O", 0.4719, 0.5208, 0.3907], ["O", 0.2838, 0.5335, 0.1039], ["Hf", 0.6901, 0.7517, 0.1947], ["O", 0.5959, 0.3154, 0.3161], ["O", 0.0933, 0.7399, 0.1634], ["In", 0.1429, 0.4735, 0.6725], ["Hf", 0.9567, 0.7951, 0.2428], ["O", 0.4439, 0.1854, 0.8429], ["O", 0.9551, 0.1315, 0.3478], ["O", 0.875, 0.6484, 0.6361], ["O", 0.652, 0.5427, 0.8089], ["Hf", 0.424, 0.5032, 0.2231], ["Hf", 0.329, 0.0581, 0.7869], ["O", 0.188, 0.1315, 0.8253], ["In", 0.7586, 0.2696, 0.2599], ["In", 0.4509, 0.0849, 0.5229], ["O", 0.2888, 0.8871, 0.1881], ["O", 0.0156, 0.5, 0.2199], ["O", 0.672, 0.4981, 0.5314], ["O", 0.8456, 0.6817, 0.1669], ["In", 0.3752, 0.3195, 0.7332], ["O", 0.6892, 0.6202, 0.3119], ["In", 0.9806, 0.0025, 0.485], ["O", 0.1213, 0.0963, 0.0279], ["In", 0.2004, 0.965, 0.3357], ["In", 0.5462, 0.8437, 0.7137], ["O", 0.5314, 0.3693, 0.6583], ["O", 0.0799, 0.297, 0.608], ["O", 0.44, 0.7243, 0.8103], ["O", 0.9068, 0.1541, 0.5788], ["O", 0.2596, 0.8949, 0.7386], ["In", 0.6846, 0.977, 0.3893], ["O", 0.53, 0.8748, 0.1353], ["In", 0.0328, 0.9512, 0.9754], ["Hf", 0.138, 0.2619, 0.9366], ["O", 0.1651, 0.0356, 0.5015], ["In", 0.1721, 0.4126, 0.2359], ["O", 0.925, 0.6822, 0.3789], ["In", 0.8034, 0.194, 0.9447], ["O", 0.5193, 0.4319, 0.099], ["O", 0.7111, 0.9495, 0.7315], ["O", 0.7526, 0.8546, 0.0587], ["O", 0.1949, 0.6919, 0.5576], ["In", 0.8263, 0.5922, 0.8036], ["O", 0.415, 0.2494, 0.4504], ["O", 0.4486, 0.9801, 0.6629], ["In", 0.7469, 0.0884, 0.6302], ["O", 0.7916, 0.4171, 0.16], ["O", 0.6244, 0.1057, 0.5085], ["O", 0.0888, 0.4447, 0.9437], ["O", 0.6911, 0.1003, 0.2618], ["In", 0.8446, 0.4916, 0.5491], ["O", 0.209, 0.1113, 0.242], ["O", 0.2116, 0.6036, 0.7919], ["Hf", 0.2518, 0.6991, 0.1637], ["O", 0.1402, 0.3091, 0.3773], ["O", 0.4539, 0.6475, 0.5799], ["In", 0.4567, 0.2083, 0.2771], ["O", 0.0263, 0.509, 0.5437], ["O", 0.1126, 0.8149, 0.9124], ["O", 0.3277, 0.1687, 0.6376], ["In", 0.4678, 0.299, 0.986], ["O", 0.8101, 0.9504, 0.5145], ["In", 0.4934, 0.5656, 0.7307], ["In", 0.6003, 0.6548, 0.4655], ["O", 0.8497, 0.379, 0.3967], ["O", 0.8462, 0.4168, 0.7105]]}, "run_times": ["r²SCAN and HSE06 on the channel's crystal in our DFT code (8 atoms): 8 s on 16 vCPUs (Intel Xeon).", "melt, quench and vibrations of the glass with PET-MAD, 6 runs (117 atoms): 931 to 2,139 s each on 4 vCPUs (AMD EPYC, Intel Xeon).", "r²SCAN relaxation of the glass in our DFT code, 6 runs (117 atoms): 132 to 347 s each on 16 vCPUs (AMD EPYC, Intel Xeon).", "levels of the glass in our DFT code, once with HSE06 and twice with dielectric-dependent PBE0, 6 runs (117 atoms): 385 to 1,039 s each on 16 vCPUs (AMD EPYC, Intel Xeon).", "melt and quench of the insulator on the channel with PET-MAD, 10 runs (284 atoms): 746 to 1,629 s each on 16 vCPUs (AMD EPYC, Intel Xeon).", "r²SCAN relaxation of the stack in our DFT code, 10 runs (380 atoms): 308 to 1,079 s each on 16 vCPUs (AMD EPYC, Intel Xeon)."]}